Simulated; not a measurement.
{"formula": "ScRhIrSn", "space_group": "I-4m2", "property": "orbital make-up of the electronic states", "method": {"name": "r²SCAN, with Löwdin's projections of the states", "program": "our DFT code", "known_error": "In our tests on 61 crystals, our DFT code and VASP agreed within 0.05 eV on a centre and 1 point on a share nine times in ten, but another choice of orbitals often changes a share by 10 to 60% of itself, and typically moves a centre by 0.1 eV, or by 0.3 for an early metal's d and 0.7 for a metal's p."}, "notes": ["Our DFT code projects the states on free atoms' orbitals, made orthogonal by Löwdin's method, and our own script averages over energy, so counts and shares are approximate.", "A shell's centre is the mean energy of the middle 80% of its filled states, over all its element's atoms, and its marks are the means around their 10% and 90% points. Its count includes its share of the bonds, so a formally empty shell has one too.", "Energies are from the Fermi level, and states are counted down to −12 eV, or −17 for Sc 3d, Sn 5s and Sn 5p. A shell may have gaps between its marks, so its centre is a mean and needn't be a level. Weight in a distant band can pull a mark far out, and the centre too.", "Densities of states are of both spins, and are converged to about 5%, except beside narrow peaks and in dips. Those at the Fermi level are averaged over about 0.1 eV, so beside a steep edge they take in its tail.", "The rest of the states lies in shells that aren't named, such as most elements' outer s, or in no orbital, as between the atoms. Most metals' empty p shells aren't projected on, so their neighbours' counts and shares take in part of that weight.", "The d shell of Sc is wide enough to take in part of the neighbours' states, so its weight in the filled states and at the Fermi level can be too high.", "These states are calculated without spin–orbit coupling, which would split Ir 5d and Sn 5p."], "values": {"filled_shells": {"Sc 3d": {"electrons_per_atom": 1.9, "centre_eV": -2.9, "lower_mark_eV": -6.1, "upper_mark_eV": -0.8}, "Rh 4d": {"electrons_per_atom": 8.5, "centre_eV": -2.78, "lower_mark_eV": -4.7, "upper_mark_eV": -1.4}, "Ir 5d": {"electrons_per_atom": 8.2, "centre_eV": -2.99, "lower_mark_eV": -4.9, "upper_mark_eV": -1.5}, "Sn 5s": {"electrons_per_atom": 1.3, "centre_eV": -8.82, "lower_mark_eV": -10.0, "upper_mark_eV": -3.5}, "Sn 5p": {"electrons_per_atom": 2.8, "centre_eV": -4.31, "lower_mark_eV": -6.1, "upper_mark_eV": -1.3}}, "states_at_the_fermi_level_per_eV_per_atom": 0.23, "mean_states_per_eV_per_atom_in_ranges_from_the_fermi_level": {"−1.5 to 0 eV": 0.45, "−0.3 to 0 eV": 0.24, "0 to 0.3 eV": 0.25, "0 to 1.5 eV": 0.5}, "shares_at_the_fermi_level_percent": {"Sc 3d": 25, "Rh 4d": 24, "Ir 5d": 20, "Sn 5p": 18, "Sn 5s": 2, "the rest": 11}, "states_at_the_fermi_level_per_eV_per_atom_of_its_element": {"Sc 3d": 0.23, "Rh 4d": 0.22, "Ir 5d": 0.18, "Sn 5s": 0.022, "Sn 5p": 0.17}}, "structure": {"cell": {"a": 4.312, "c": 7.086}, "sites": [["Sc", "2a", 0, 0, 0], ["Rh", "2c", 0, 0.5, 0.25], ["Ir", "2d", 0, 0.5, 0.75], ["Sn", "2b", 0, 0, 0.5]], "relaxed_in": "r²SCAN", "starting_structure": "a calculated one from the Alexandria database"}, "ground_state": {"method": "r²SCAN", "program": "our DFT code", "energy_above_hull_meV_per_atom": 0, "magnetic_order": "none"}, "notes_on_the_results": {"notes": ["Within 1.5 eV of the Fermi level the density of states, per eV and atom and averaged over about 0.1 eV, is highest (1.00) at the lower end of that range. Within 1.5 eV of the Fermi level it is lowest (0.23) at the Fermi level."]}, "run_times": {"this_property": ["Our DFT code, r²SCAN single point with density of states (4 atoms, 10×10×10 k-mesh, 19×19×19 k-mesh for the density of states): 49 s on 4 vCPUs (AMD EPYC)."]}}